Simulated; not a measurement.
{"formula": "VFeCoGe", "space_group": "F-43m", "property": "band gap", "method": {"name": "HSE06, without phonons or spin–orbit coupling", "program": "dft", "known_error": "In our tests HSE06 closed several narrow gaps, of up to 0.3 eV, and an optical one of 0.75 eV. A zero can also be false where the real crystal has a lower symmetry."}, "notes": ["The remaining notes are on the crystal's structure and ground state.", "r²SCAN puts the magnetic metals Cr, Fe and Co too low in energy beside many of their compounds, so one that has been made can seem unstable, most of all where that element is among its competing phases.", "r²SCAN can give a metal moments that are too large, or that the real one lacks, and can choose the wrong order."], "caution": "Some of these results are doubtful; see the notes after them.", "values": {"band_gap_eV": 0.0}, "structure": {"cell": {"a": 5.714}, "sites": [["V", "4a", 0, 0, 0], ["Fe", "4c", 0.25, 0.25, 0.25], ["Co", "4d", 0.75, 0.75, 0.75], ["Ge", "4b", 0.5, 0.5, 0.5]], "relaxed_in": "r²SCAN", "starting_structure": "a calculated one from the Materials Project"}, "ground_state": {"method": "r²SCAN", "program": "dft", "energy_above_hull_meV_per_atom": 112, "band_gap_eV": 0.0, "magnetic_order": "ferromagnetic"}, "notes_on_the_results": {"notes": ["The valence and conduction bands overlap, by at least 0.69 eV.", "Neither spin has a gap at the Fermi level in HSE06.", "The moments change markedly in HSE06: one on Fe is 2.31 μB, against 1.13 μB in r²SCAN.", "In a metal a hybrid usually overstates the moments of d electrons, so the larger moment needn't be the right one."]}, "run_times": {"this_property": ["HSE06 single point with band energies (4 atoms, 7×7×7 k-mesh, bands at 4 k-points, spin-polarised): 1.8 min on 16 vCPUs (AMD EPYC).", "HSE06 single point (4 atoms, 7×7×7 k-mesh, spin-polarised): 16 s on 16 vCPUs (AMD EPYC).", "Together these used 34 vCPU-minutes."]}}